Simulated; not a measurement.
{"formula": "SmMg2H7", "space_group": "P4_12_12", "property": "surface energy and band edges", "of": {"face": "(1 0 1)", "terminations": ["3 H, with H at 0.14 Å beneath it as cut", "H, with 2 H at 0.45 Å beneath it as cut"]}, "method": {"name": "r²SCAN on a slab, with HSE06 for the band edges that are marked so", "program": "our DFT code", "known_error": "In our tests on ten faces, ionisation energies were on average 0.4 eV off in HSE06 and 0.8 in r²SCAN, and up to 1.1 and 1.7 too low (MgO), and seven faces' affinities 0.3 and 0.4 eV off on average, and up to 0.9 and 1.2; the surface energy is untested."}, "notes": ["The band edges are the crystal's own, and leave out the face's states in the gap, which either side may hold.", "The cut breaks 14.4 Mg–H (1.91 to 2.09 Å) and 11.5 Sm–H (2.27 to 2.49 Å) bonds per nm², for the two new faces together.", "The slab's two sides differ, so its energy and stress are their means, and any pair of numbers is in the order of the terminations.", "The band edges leave out the 4f levels of Sm, which may really lie in the gap and set the ionisation energy or the affinity.", "The slab is bare and stoichiometric. A learned potential (PET-OMat) chose its cut and starting positions, from which r²SCAN relaxed it, with its middle held. A reconstruction may have been missed.", "The remaining notes are on the crystal's structure and ground state.", "Sm is calculated as trivalent, with its 4f electrons held in the core, so their moment and levels are left out. Its PAW file is pslibrary's, regenerated with an added f projector that was set by agreement with VASP.", "Sm's empty 4f level may really lie below the conduction band, and narrow the gap.", "The gap in r²SCAN is usually too narrow, unless a real 4f level lies inside it."], "caution": "Some of these results are doubtful; see the notes after them.", "values": {"mean_surface_energy_J_per_m2": 0.66, "ionisation_energy_eV": [5.64, 5.75], "electron_affinity_eV": [2.79, 2.91], "ionisation_energy_hse06_eV": [5.92, 6.05], "electron_affinity_hse06_eV": [2.65, 2.78], "filled_surface_states_above_valence_top_eV": 0.1, "mean_tensile_surface_stress_averaged_over_directions_N_per_m": 0.9, "outer_atoms_move_out_from_slab_middle_A": [{"H": {"least": -0.23, "greatest": 0.58}}, {"H": 0.27}]}, "structure": {"cell": {"a": 6.198, "c": 9.351}, "sites": [["Sm", "4a", 0.2275, 0.2275, 0], ["Mg", "8b", 0.0302, 0.738, 0.9006], ["H", "4a", 0.7462, 0.7462, 0], ["H", "8b", 0.0261, 0.9615, 0.3777], ["H", "8b", 0.065, 0.4233, 0.824], ["H", "8b", 0.1586, 0.6909, 0.5041]], "relaxed_in": "r²SCAN", "starting_structure": "a calculated one from the Materials Project", "slab": {"atoms": 120, "thickness_A": 15.5, "surface_cell": {"a": 6.2, "b": 11.22, "gamma": 90.0}}}, "ground_state": {"method": "r²SCAN", "program": "our DFT code", "energy_above_hull_meV_per_atom": 33, "magnetic_order_without_4f_moments": "none"}, "notes_on_the_results": {"notes": ["Relaxing forms new Mg–H bonds of 1.89 Å in place of severed ones.", "It moves H atoms by up to 1.4 Å, so the values are of a face that has rearranged, and may no longer end as it was cut.", "Another cut of this face gives 0.72 J/m², as the mean of its two sides."]}, "run_times": {"this_property": ["The learned potential PET-OMat, first guess at the structure, which DFT may not use (40 atoms): 11 s on 4 vCPUs (AMD EPYC).", "The learned potential PET-OMat, screening and relaxations of candidate slabs, 4 runs: from 2.7 min (at most 128 atoms, 1 face) to 12 min (at most 200 atoms, 6 faces) on 16 vCPUs (AMD EPYC), summing to 28 min.", "Our DFT code, r²SCAN relaxation in a fixed cell, 10 runs (cell with vacuum): from 24 s (120 atoms, 6 k-points, 5 steps) to 87 s (80 atoms, 6 k-points, 7 steps) on 16 vCPUs, summing to 11 min.", "Our DFT code, r²SCAN single point, 17 runs (cell with vacuum): from 6 s (80 atoms, 4 k-points) to 81 s (120 atoms, 8 k-points) on 16 vCPUs, summing to 11 min.", "Our DFT code, r²SCAN single point, 3 runs (40 atoms): from 29 s (48 k-points) to 39 s (40 k-points) on 4 vCPUs (Intel Xeon), summing to 97 s.", "Our DFT code, r²SCAN single point with band energies, 5 runs (120 atoms, cell with vacuum): from 35 s (16 k-points, bands at 16 k-points) to 2.0 min (12 k-points, bands at 14 k-points) on 16 vCPUs, summing to 6.4 min.", "Our DFT code, r²SCAN single point with band energies (40 atoms, 32 k-points, bands at 1 k-point): 21 s on 4 vCPUs (Intel Xeon).", "Our DFT code, HSE06 single point with band energies (40 atoms, 32 k-points, bands at 2 k-points): 2.0 min on 16 vCPUs (AMD EPYC).", "Our DFT code, HSE06 single point, 5 runs (80 atoms, 4 k-points, cell with vacuum): 3.1 to 22 min each on 16 vCPUs, summing to 47 min.", "Together these used 28 vCPU-hours.", "These runs were for 5 cuts of its faces together."]}}